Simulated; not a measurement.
{"formula": "Al4B6O15", "space_group": "R3", "property": "point defect", "of": {"defect": "Mg on Al's site", "site": ["Al", "3a", 0, 0, 0]}, "method": {"name": "r²SCAN supercell at one k-point, searched from several starting structures in PBEsol, corrected for its size, and set against HSE06's band edges", "program": "VASP 6.6.1, with our DFT code for the band edges and the permittivity, and pydefect 0.10.1 for the correction", "known_error": "Twenty-four acceptors' levels were 0.26 eV from measured ones on average, and mostly too deep, and localised holes were up to 0.8 eV too deep; formation energies were 0.5 eV off for Schottky and Frenkel pairs, nearly all in halides, and a like calculation of neutral oxygen vacancies was 0.8 eV off."}, "notes": ["Charges from +1 to −1 were calculated, in a supercell of 100 atoms whose images lie 10.9 Å apart. There, at one mean-value k-point, away from Γ, VASP relaxed eleven defect structures with PBEsol, and then, with r²SCAN, the best at each charge that the defect held. A relaxation stops, often at its first step in the second functional, once it is predicted to gain under 4 meV more in the first or 8 meV in the second, and that gain is counted. One that runs out of steps may have up to 50 meV left. The size correction (after Kumagai and Oba) uses a static permittivity of 5.2 to 6.0 by axis. Of two sites it is on the one that is lowest at a charge of −1, by 0.14 eV in PBEsol. Its other charges were started only there, and on another site its levels may differ.", "The remaining notes are on the crystal's structure and ground state.", "The gap in r²SCAN is typically 20 to 30% too narrow, by our tests."], "caution": "Some of these results are doubtful; see the notes after them.", "values": {"host_band_gap_eV": 7.76, "stable_charges": [0, -1], "further_charges_may_be_stable": true, "transition_levels": [{"charges": "0/-1", "above_valence_band_eV": 1.89, "below_conduction_band_eV": 5.87, "kind": "hole localised at the defect"}], "formation_energy_with_fermi_level_at_valence_band_top_eV": {"0": 1.9, "-1": 3.79}, "formation_energy_with_fermi_level_in_mid_gap_eV": -0.09, "growth_for_these_energies": {"favours_the_defect": "most", "chemical_potentials_from_elements_at_0_K_eV": {"Mg": -5.53, "Al": -6.71}, "in_equilibrium_with": ["O₂ gas at 1000 K and 1 bar", "solid Al₈O₅(BO₄)(BO₃)₃", "solid MgB₄O₇ from the Materials Project"]}, "unpaired_electrons": {"0": 1, "-1": 0}, "capture_of_a_carrier": {"charge_before": 0, "captures": "electron", "zero_phonon_line_eV": 5.87, "relaxation_energy_eV": 1.46, "mean_phonon_energy_meV": 109, "huang_rhys_factor": 13.4, "classical_barrier_to_nonradiative_capture_eV": 3.34, "emission_peak_if_radiative_eV": 4.41, "emission_width_at_300_K_eV": 0.95}}, "structure": {"cell": {"a": 11.44, "c": 6.48}, "sites": [["Al", "3a", 0, 0, 0], ["Al", "9b", 0.0243, 0.7675, 0.0578], ["B", "9b", 0.185, 0.0422, 0.3136], ["B", "9b", 0.1968, 0.1356, 0.6579], ["O", "9b", 0.0578, 0.155, 0.1805], ["O", "9b", 0.0702, 0.6844, 0.2594], ["O", "9b", 0.1549, 0.1176, 0.8594], ["O", "9b", 0.1622, 0.0274, 0.5254], ["O", "9b", 0.1748, 0.7979, 0.8999]], "relaxed_in": "r²SCAN", "starting_structure": "a calculated one from the Materials Project"}, "ground_state": {"method": "r²SCAN", "program": "our DFT code", "energy_above_hull_meV_per_atom": 0, "magnetic_order": "none"}, "notes_on_the_results": {"notes": ["Aligned by the mean electrostatic potential, HSE06's valence-band top lies 0.90 eV below r²SCAN's, and its conduction-band bottom 0.27 eV above r²SCAN's, whose gap is 6.59 eV with the supercell's settings. Unless it is said below, a deep level stays put while those edges move, so its depth changes by that edge's shift.", "At the level (0/−1) the hole is localised on a single O (one with 1 Al, 1 B and 1 Mg neighbours). Its energy is taken from the orbital that it empties, in the distorted cell with that orbital filled, since r²SCAN would spread it out, and moves with the valence-band top from r²SCAN to HSE06. It isn't known whether the defect can turn positive, since no starting structure put a second hole into the first one's distortion.", "At a charge of −1, it has 6 O at 1.94 to 2.09 Å, where Al had 6 O at 1.84 to 1.94 Å. At a charge of 0 the defect has the localised hole. 82% of its orbital is on one O. The O's bond to B, of 1.35 Å, lengthens by 0.06 Å, its bond to Al, of 1.87 Å, lengthens by 0.22 Å, and its bond to Mg, of 2.08 Å, lengthens by 0.18 Å.", "At a charge of 0 the defect can capture an electron from the conduction-band bottom, which frees 5.87 eV. The atoms then move, by 1.6 amu^½ Å in mass-weighted distance, and give 1.46 eV to phonons, so the emission peaks at 4.41 eV. Of that relaxation, 0.40 eV is the correction for the cell's size, mostly for the ions' polarisation beyond it. The motion and its forces are only those within the cell. By the forces that set off that motion, the phonons' mean energy is 109 meV, and so the Huang–Rhys factor is 13. That makes the band 0.94 eV wide at half its height in the cold, and 0.95 eV at 300 K. The two states' parabolas cross 3.3 eV up, which is the classical barrier to capture without light. Any error in HSE06's gap passes into these energies. Stiff modes rule the phonons' mean energy, so the Huang–Rhys factor is a lower bound. The electron is taken from its band's edge, though by this method it first traps itself in this crystal, by 1.02 eV, which would lower the zero-phonon line by as much. In our tests in GaN, this method's emission peaks were 0.15 to 0.9 eV too low.", "By this method a hole also traps itself in the perfect crystal, by 0.89 eV, so no more than the rest of its depth binds it to the defect.", "With the Fermi level at the valence-band top, the formation energy is 4.20 eV at a charge of +1. By these runs that charge is never stable, and in a larger cell the defect may not keep it.", "O₂ is taken as no richer than at 1000 K and 1 bar, and all else is at 0 K. With the Fermi level less than 3.97 eV below the conduction-band bottom its energy is below zero, so it would form until it had pushed the Fermi level back.", "Only the nearest neighbours are listed, so longer bonds may be left out. HSE06 often makes so wide a gap too narrow, by a few tenths of an eV or, in the widest, by over 2 eV, so levels may lie further from one edge or both than is given, and one just inside the true gap may be missed. The edges' error also passes into the formation energies of charged states, and of those with a shallow or localised carrier."]}, "run_times": {"this_property": ["Our DFT code, r²SCAN single point (25 atoms, 54 k-points): 15 s on 4 vCPUs (AMD EPYC).", "Our DFT code, HSE06 single point (25 atoms, 3×3×3 k-mesh): 25 s on 16 vCPUs (AMD EPYC).", "Our DFT code, r²SCAN single point with band energies (25 atoms, 80 k-points, bands at 4 k-points): 16 s on 4 vCPUs (AMD EPYC).", "Our DFT code, r²SCAN DFPT Γ-point phonons, permittivity and Born charges with their ground state (25 atoms, 54 k-points, further k-points of its own for the field's response): 46 s on 16 vCPUs (AMD EPYC).", "pydefect, finite-size charge corrections, 18 runs: 2 to 3 s each on 4 vCPUs, summing to 42 s.", "Its runs, timed or not, include those on the perfect crystal, and any on an element, but not those behind its hull of competing phases."]}}